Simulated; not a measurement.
{"formula": "CaCu2Ga", "space_group": "P6_3/mmc", "property": "Bader charges", "method": {"name": "r²SCAN, with Bader's analysis of the density", "program": "our DFT code", "known_error": "In our tests on over 100 crystals, our DFT code's and VASP's mean charges of an element differed by 0.01 e in the median, and by about 0.3 e at most, in perchlorates, where our DFT code's match a calculation with all the electrons."}, "notes": ["A Bader charge is not an oxidation state: in a salt it's usually smaller, and in an alloy it also counts how the atoms share the space.", "Our own script averages the atoms' charges, and gives any maximum of the density on a bond between two like atoms of a non-metal or metalloid to those atoms.", "Electrons between the atoms, as in an electride, count as an atom's unless the density has a maximum there."], "values": {"mean_charges_e": {"Ca": 1.41, "Cu": -0.57, "Ga": -0.28}, "mean_basin_volumes_Å3": {"Ca": 15.2, "Cu": 19.3, "Ga": 21.6}}, "structure": {"cell": {"a": 4.187, "c": 9.918}, "sites": [["Ca", "2c", "1/3", "2/3", 0.25], ["Cu", "4f", "1/3", "2/3", 0.5398], ["Ga", "2a", 0, 0, 0]], "relaxed_in": "r²SCAN", "starting_structure": "a calculated one from the Alexandria database"}, "ground_state": {"method": "r²SCAN", "program": "our DFT code", "energy_above_hull_meV_per_atom": 8, "magnetic_order": "none"}, "run_times": {"this_property": ["Our DFT code, r²SCAN single point with Bader charges (8 atoms, 720 k-points): 23 s on 4 vCPUs (AMD EPYC)."]}}